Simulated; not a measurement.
{"formula": "Ag3Sn", "space_group": "Fm-3m", "property": "surface energy and work function", "of": {"face": "(1 0 0)", "termination": "half a plane of Ag, with AgSn at 1.68 Å beneath it as cut"}, "method": {"name": "r²SCAN on a slab", "program": "dft", "known_error": "In our r²SCAN tests, work functions were 0.2 eV too low on average and up to 0.7 (37 faces of 16 crystals), and five elements' mean surface energies within 21% of measurement; compounds' are untested."}, "notes": ["The surface stress is rough: in our test on one face of a metal, it went from 0.8 to 1.9 N/m with the mesh and the thickness.", "The cut leaves half of one plane on each side, and a face that ends in a whole plane can have very different values.", "The cut breaks 35.4 Ag–Ag (2.91 to 3.36 Å) and 26.5 Ag–Sn (2.91 to 3.36 Å) bonds per nm², for the two new faces together.", "The slab is bare and stoichiometric. A learned potential (PET-OMat) chose its cut and starting positions, from which r²SCAN relaxed it, with its middle held. A reconstruction may have been missed, and no other thickness was tried.", "The values leave out spin–orbit coupling.", "The remaining notes are on the crystal's structure and ground state.", "r²SCAN puts grey tin, the reference for Sn, about 0.1 eV per atom too far below white tin, the metal (against the real difference in Mehl et al., arXiv:2010.07168). So a metal's formation energy can be about 0.1 eV too high for each Sn atom, as our fit to measured intermetallics also finds, with a wide scatter. That changes its energy above the hull only where elemental Sn is a competing phase."], "caution": "Some of these results are doubtful; see the notes after them.", "structure": {"cell": {"a": 6.723}, "sites": [["Ag", "4a", 0, 0, 0], ["Ag", "8c", 0.25, 0.25, 0.25], ["Sn", "4b", 0.5, 0.5, 0.5]], "relaxed_in": "r²SCAN", "starting_structure": "a calculated one from the Alexandria database", "slab": {"atoms": 40, "thickness_A": 16.8, "surface_cell": {"a": 4.75, "b": 9.51, "gamma": 90.0}}}, "values": {"surface_energy_J_per_m2": 0.71, "work_function_eV": 4.37, "tensile_surface_stress_averaged_over_directions_N_per_m": 1.0, "outer_atoms_move_out_from_slab_middle_A": {"Ag": {"least": -1.86, "greatest": -0.52}}}, "ground_state": {"method": "r²SCAN", "program": "dft", "energy_above_hull_meV_per_atom": 55, "magnetic_order": "none"}, "notes_on_the_results": {"notes": ["Relaxing forms new Ag–Ag bonds of 2.85 Å in place of severed ones.", "It moves Ag atoms by up to 2.8 Å, so the values are of a face that has rearranged, and may no longer end as it was cut.", "Relaxed in a learned potential, the crystal itself gains a little by distorting, which may have lowered this surface energy by up to 0.05 J/m².", "The remaining notes are on the crystal's structure and ground state.", "Another structure of this formula, one built by analogy in space group Cmcm, lies 37 meV per atom below the crystal.", "Another structure of this formula, a measured one (COD 9011118) in space group Pmmn, lies 35 meV per atom below the crystal."]}, "run_times": {"this_property": ["The learned potential PET-OMat, first guess at the structure, which DFT may not use (4 atoms): 7 s on 4 vCPUs (AMD EPYC).", "The learned potential PET-OMat, screening and relaxations of candidate slabs, 3 runs (at most 112 atoms): from 38 s (1 face) to 69 s (8 faces) on 16 vCPUs, summing to 2.7 min.", "r²SCAN relaxation in a fixed cell, 5 runs (cell with vacuum, 4 steps): from 16 s (16 atoms, 64 k-points) to 54 s (40 atoms, 32 k-points) on 16 vCPUs (AMD EPYC), summing to 3.3 min.", "r²SCAN single point, 7 runs: from 18 s (16 atoms, 144 k-points, cell with vacuum) to 76 s (40 atoms, 72 k-points, cell with vacuum) on 16 vCPUs (AMD EPYC), summing to 5.6 min.", "r²SCAN single point, 2 runs (4 atoms): 26 s (2,448 k-points) and 70 s (3,024 k-points) on 4 vCPUs (AMD EPYC).", "Together these used 3.2 vCPU-hours.", "These runs were for 5 cuts of its faces together."]}}